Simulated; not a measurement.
{"material": "amorphous Al₅₁P₂₉Li₂₀ oxide", "family": "silicate glasses and oxynitrides", "design": {"base": "Al", "second": "P", "second_percent": 29, "third": "Li", "third_percent": 20, "fourth": null, "fourth_percent": 0, "nitrogen": 0}, "nominal_atomic_percent": {"Al": 19.69, "Li": 7.72, "O": 61.39, "P": 11.2}, "method": "One cell of this glass, which learned potentials quenched from the melt and DFT then relaxed. One cell's values scatter about the glass's. Springs kept the hot anions from pairing. So fast a quench leaves more disorder than a real glass has, and the composition may really crystallise or unmix. VASP then calculated the cells in r²SCAN+rVV10 at one k-point, without spin. A cell counts as relaxed if no force is over 0.15 eV/Å. A learned potential proposes how the ions follow a strain or a field, and directions in which it slides are pinned. That can leave one cell's modulus a fifth too high. The moduli are Voigt's averages, an upper bound. Neighbours are counted within 1.32 times the cation's usual distance to its three nearest anions, and their means are over the cations. The mean bond length averages each kind of bond's median. The formation energy is from the elements' crystals and molecules, whose runs had their own cutoff and k-meshes, with no correction. The electrons' responses are plain r²SCAN's. The spectrum is of independent electrons on a finer mesh, with the empty bands raised by HSE06's shift. Tauc's line is fitted where α is 30,000 to 200,000 per cm, and no gap is given where it ends well below the cells' lowest transitions. The index is at 633 nm, from ε∞ in a finite field, with that spectrum's dispersion.", "check_against_measurements": {"summary": "Against measurements on dense films and bulk glasses of oxides and oxynitrides, this method's mean error, and its root-mean-square error in a change, were: density 1% low and 5% (45 cases); Young's modulus 18% low and 21% (29 cases); index 1% high and 3% (34 cases); dielectric constant κ 3% low and 37% (76 cases); Tauc gap 13% low and 23% (31 cases, and 1 with no value). Over amorphous materials of all sorts, they were 1% high and 2% for 50 bond lengths, and 1% high and 13% for 53 coordination numbers. No formation energy or thermal conductivity was compared.", "properties": {"density": {"bar": "met", "least_change_taken_as_resolved": "12%"}, "Young's modulus": {"bar": "missed, with an error in a change of 21% (23% among films), against a bar of 11% and 64% for predicting no change", "least_change_taken_as_resolved": "26%"}, "refractive index": {"bar": "missed, with an error in a change of 4.1% among films, against a bar of 3.5% and 19% for predicting no change", "least_change_taken_as_resolved": "7%"}, "dielectric constant κ": {"bar": "missed, with an error in a change of 37% (45% among films), against a bar of 15% and 90% for predicting no change", "least_change_taken_as_resolved": "45%"}, "Tauc gap": {"bar": "missed, with an error in a change of 23%, against a bar of 9% and 39% for predicting no change", "least_change_taken_as_resolved": "26%"}, "mean bond length": {"bar": "missed, with an error in a change of 2.7% among films, against a bar of 2% and 22% for predicting no change", "least_change_taken_as_resolved": "4%"}, "mean coordination number": {"bar": "missed, with an error in a change of 13% (15% among films), against a bar of 10% and 69% for predicting no change", "least_change_taken_as_resolved": "17%"}}}, "atoms_in_the_cell": {"Al": 19, "Li": 8, "O": 60, "P": 11}, "density_g_per_cm3": 2.666, "youngs_modulus_gpa": 87.675, "mean_coordination": 4.263, "mean_bond_length_angstrom": 1.758, "formation_energy_ev_per_atom": -2.87, "static_dielectric_constant": 6.436, "refractive_index": 1.559, "tauc_gap_ev": 6.603, "bulk_modulus_gpa": 67.175, "shear_modulus_gpa": 34.182, "electronic_dielectric_constant": 2.4, "hse06_gap_between_levels_at_gamma_ev": 6.371, "failures": [], "structure_from_the_learned_potential": {"cubic_cell_side_angstrom": 10.518, "positions_angstrom": {"Al": [[1.942, 4.924, 5.644], [7.829, 1.39, 7.811], [6.098, 7.879, 3.316], [2.5, 7.864, 5.203], [9.401, 0.4, 3.489], [6.111, 1.264, 10.513], [9.832, 5.243, 10.001], [9.032, 8.272, 3.342], [0.581, 6.57, 1.837], [5.462, 8.626, 0.619], [7.58, 4.384, 6.43], [1.514, 9.086, 2.354], [7.056, 9.382, 8.425], [4.699, 2.815, 2.836], [2.914, 6.873, 10.457], [9.471, 9.496, 6.35], [3.264, 0.083, 4.609], [4.297, 0.224, 1.822], [1.213, 1.087, 1.341]], "Li": [[0.86, 2.139, 5.904], [10.346, 10.372, 9.144], [4.839, 5.896, 5.103], [2.96, 2.166, 8.053], [5.08, 6.847, 8.602], [4.513, 4.19, 10.016], [3.499, 9.794, 9.663], [7.908, 6.112, 1.457]], "O": [[9.273, 9.51, 4.608], [6.004, 6.8, 1.185], [4.188, 7.55, 5.798], [9.626, 6.016, 8.442], [9.548, 9.648, 0.039], [7.713, 7.222, 3.142], [4.859, 6.516, 3.281], [8.191, 10.153, 7.297], [0.95, 2.351, 7.821], [2.505, 9.106, 3.909], [3.781, 1.066, 3.334], [7.827, 7.752, 8.448], [5.959, 5.199, 8.973], [6.61, 0.606, 8.836], [7.969, 6.048, 6.609], [7.171, 8.989, 0.061], [2.521, 10.375, 1.352], [1.553, 4.957, 7.362], [3.788, 5.676, 0.997], [5.598, 4.406, 2.121], [8.415, 9.662, 2.282], [9.316, 1.578, 8.773], [2.588, 0.102, 8.253], [0.282, 10.261, 7.258], [4.532, 10.042, 5.687], [9.662, 7.81, 6.723], [6.313, 8.437, 5.015], [8.06, 1.661, 3.562], [0.334, 0.074, 2.514], [7.614, 3.486, 8.01], [4.18, 8.042, 10.12], [5.169, 1.796, 1.495], [5.275, 2.86, 4.494], [6.162, 2.983, 9.96], [3.319, 6.19, 8.713], [4.975, 10.362, 0.16], [1.036, 2.582, 2.245], [0.798, 1.344, 10.155], [9.712, 6.203, 0.913], [7.554, 1.827, 6.087], [1.726, 6.42, 4.907], [3.633, 4.479, 5.532], [8.579, 3.755, 5.083], [9.861, 1.507, 5.031], [2.086, 0.636, 5.819], [5.895, 4.54, 6.106], [2.073, 8.762, 6.637], [3.16, 3.695, 2.84], [5.64, 8.704, 7.484], [1.291, 3.634, 4.548], [8.065, 4.64, 10.237], [4.464, 2.509, 6.887], [0.148, 7.903, 2.917], [1.119, 5.052, 2.496], [5.267, 9.149, 2.346], [1.372, 5.709, 9.858], [10.431, 3.609, 9.779], [7.721, 0.837, 0.704], [2.9, 3.759, 9.163], [1.866, 7.657, 1.193]], "P": [[4.789, 3.473, 5.808], [2.267, 5.056, 8.718], [5.193, 8.715, 6.019], [8.264, 9.934, 0.731], [1.814, 10.204, 7.044], [0.136, 2.295, 9.085], [6.956, 4.137, 9.331], [1.66, 3.744, 3.021], [8.769, 6.915, 7.586], [5.033, 5.794, 1.89], [8.482, 2.227, 4.93]]}}, "structure_relaxed_by_dft": {"cubic_cell_side_angstrom": 10.519, "positions_angstrom": {"Al": [[1.943, 4.918, 5.653], [7.826, 1.397, 7.806], [6.098, 7.88, 3.312], [2.502, 7.862, 5.188], [9.392, 0.394, 3.481], [6.118, 1.266, 10.518], [9.853, 5.257, 10.004], [9.032, 8.261, 3.345], [0.588, 6.57, 1.85], [5.462, 8.625, 0.619], [7.585, 4.374, 6.436], [1.512, 9.092, 2.352], [7.05, 9.393, 8.409], [4.691, 2.803, 2.84], [2.91, 6.869, 10.465], [9.469, 9.503, 6.341], [3.264, 0.091, 4.6], [4.295, 0.226, 1.816], [1.206, 1.089, 1.34]], "Li": [[0.863, 2.152, 5.904], [10.336, 10.355, 9.133], [4.838, 5.894, 5.113], [2.976, 2.154, 8.06], [5.071, 6.842, 8.597], [4.513, 4.176, 10.049], [3.494, 9.793, 9.669], [7.903, 6.094, 1.425]], "O": [[9.27, 9.508, 4.603], [5.995, 6.805, 1.2], [4.187, 7.559, 5.795], [9.653, 6.073, 8.469], [9.547, 9.639, 0.043], [7.711, 7.212, 3.149], [4.845, 6.52, 3.287], [8.189, 10.163, 7.286], [0.963, 2.344, 7.825], [2.51, 9.112, 3.901], [3.774, 1.078, 3.324], [7.826, 7.77, 8.445], [5.947, 5.188, 8.982], [6.617, 0.61, 8.843], [7.983, 6.029, 6.651], [7.171, 8.981, 0.075], [2.518, 10.376, 1.346], [1.552, 4.947, 7.371], [3.786, 5.677, 1.006], [5.591, 4.409, 2.132], [8.419, 9.649, 2.281], [9.322, 1.577, 8.751], [2.581, 0.084, 8.246], [0.28, 10.264, 7.244], [4.535, 10.046, 5.667], [9.648, 7.818, 6.715], [6.316, 8.438, 5.014], [8.061, 1.666, 3.559], [0.331, 0.076, 2.512], [7.612, 3.482, 8.017], [4.18, 8.034, 10.124], [5.166, 1.802, 1.486], [5.261, 2.857, 4.498], [6.19, 2.985, 9.983], [3.312, 6.183, 8.722], [4.981, 10.36, 0.16], [1.051, 2.584, 2.243], [0.784, 1.358, 10.163], [9.722, 6.202, 0.924], [7.558, 1.838, 6.086], [1.736, 6.412, 4.905], [3.629, 4.465, 5.56], [8.588, 3.754, 5.088], [9.858, 1.5, 5.03], [2.094, 0.645, 5.816], [5.902, 4.532, 6.101], [2.061, 8.772, 6.604], [3.165, 3.701, 2.846], [5.637, 8.716, 7.471], [1.296, 3.638, 4.544], [8.07, 4.67, 10.22], [4.486, 2.504, 6.899], [0.155, 7.91, 2.922], [1.128, 5.05, 2.491], [5.257, 9.151, 2.348], [1.364, 5.699, 9.864], [10.414, 3.617, 9.742], [7.727, 0.826, 0.708], [2.893, 3.756, 9.177], [1.868, 7.66, 1.194]], "P": [[4.792, 3.468, 5.817], [2.262, 5.05, 8.725], [5.192, 8.723, 6.008], [8.264, 9.924, 0.733], [1.808, 10.207, 7.031], [0.134, 2.294, 9.078], [6.959, 4.14, 9.336], [1.666, 3.746, 3.019], [8.775, 6.929, 7.598], [5.027, 5.794, 1.901], [8.486, 2.228, 4.927]]}}, "run_times": ["melt and quench on the learned potential PET-MAD-S 1.6 (with VASP's single points, to correct its pressure), 6 runs (98 to 99 atoms): 5,327 to 9,045 s each on 4 vCPUs (AMD EPYC).", "r²SCAN+rVV10 relaxation in VASP, 6 runs (98 to 99 atoms): 222 to 443 s each on 16 vCPUs (AMD EPYC, Intel Xeon).", "r²SCAN response to a field in VASP, 4 runs (98 to 99 atoms): 805 to 1,517 s each on 16 vCPUs (AMD EPYC, Intel Xeon).", "r²SCAN+rVV10 force constants in VASP, 4 runs (98 to 99 atoms): 491 to 682 s each on 16 vCPUs (AMD EPYC, Intel Xeon).", "r²SCAN+rVV10 elastic constants in VASP, 6 runs (98 to 99 atoms): 742 to 1,218 s each on 16 vCPUs (AMD EPYC, Intel Xeon).", "HSE06 levels in VASP, 4 runs (98 to 99 atoms): 117 to 228 s each on 16 vCPUs (AMD EPYC).", "r²SCAN optical spectrum in VASP, 4 runs (98 to 99 atoms): 509 to 971 s each on 16 vCPUs (AMD EPYC)."]}